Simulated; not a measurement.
{"formula": "ZrSe3", "space_group": "P2_1/m", "property": "the gap in a hybrid made for molecules, with unscreened exchange at long range", "method": {"name": "a long-range corrected hybrid, starting from the crystal as relaxed in r²SCAN+rVV10", "program": "dft", "settings": {"hybrid": "CAM-B3LYP"}, "run_in": "CAM-B3LYP", "as_run": ["The DFT code calculated the crystal as relaxed in r²SCAN+rVV10, with no atom moved, in CAM-B3LYP, which has 19% exact exchange at short range and 65% at long range, with parameters fitted to molecules."], "in_general": "CAM-B3LYP (Yanai et al., 2004) and LC-ωPBE (Vydrov and Scuseria, 2006) lack a crystal's screening. Spin–orbit coupling and zero-point motion are left out. Allowing for those, in our tests CAM-B3LYP's gaps were 1 to 3 eV too wide in semiconductors and main-group oxides, and LC-ωPBE's 4 to 5, reaching 5 and 7 with partly filled d shells. CAM-B3LYP was within about 1 eV in alkali halides and alkaline-earth fluorides. The DFT code gives the levels and the moments. Our own scripts find the band edges, taking levels between the k-mesh's points from a like hybrid of shorter range."}, "notes": ["The DFT code calculated the crystal as relaxed in r²SCAN+rVV10, with no atom moved, in CAM-B3LYP, which has 19% exact exchange at short range and 65% at long range, with parameters fitted to molecules."], "structure": {"cell": {"a": 5.438, "b": 3.762, "c": 9.494, "beta": 97.56}, "sites": [["Zr", "2e", 0.2144, 0.25, 0.3435], ["Se", "2e", 0.0446, 0.25, 0.8267], ["Se", "2e", 0.6141, 0.25, 0.8326], ["Se", "2e", 0.737, 0.25, 0.4456]], "relaxed_in": "r²SCAN+rVV10", "starting_structure": "a measured one from the Crystallography Open Database"}, "values": {"band_gap_by_CAM-B3LYP_in_eV": 3.66}, "notes_on_the_results": {"notes": ["Band gap (CAM-B3LYP): 3.66 eV, indirect, from Γ to the zone-boundary point k = (0.5, 0, 0). The least direct gap is 4.03 eV, at the zone-boundary point k = (0.5, 0, 0). r²SCAN+rVV10's own gap is 0.61 eV, from a point near k = (0.1, 0, −0.01) to the zone-boundary point k = (0.5, 0, 0), and its least direct gap is 0.90 eV. Here k is in the reciprocal axes of the conventional cell."]}, "run_times": {"this_calculation": ["CAM-B3LYP single point (8 atoms, 80 k-points): 50 s on 16 vCPUs (AMD EPYC).", "The DFT code, double-range-separated hybrid single point with band energies (8 atoms, 80 k-points, bands at 6 k-points): 2.1 min on 16 vCPUs (AMD EPYC).", "Together these used 47 vCPU-minutes."]}}